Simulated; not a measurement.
{"formula": "Sc5HfPd4", "space_group": "P4/mmm", "property": "plasma frequency and Fermi velocity", "method": {"name": "r²SCAN", "program": "The DFT code and BoltzTraP2 26.3.1", "known_error": "In our tests on 28 metals, its plasma frequencies missed the measured ones by 13% in the median and were mostly too high, most of all in the magnets Fe and FeSn, at 1.7 and 2.6 times the measured."}, "notes": ["BoltzTraP2 interpolated the bands from 1848 irreducible k-points. The sums over the Fermi surface are at 300 K, without spin–orbit coupling. The plasma frequency is Drude's, unscreened. All electrons are taken to have one mean free path λ, which isn't calculated. Correlations that make electrons heavier are left out."], "structure": {"cell": {"a": 3.28, "c": 17.578}, "sites": [["Sc", "1a", 0, 0, 0], ["Sc", "2g", 0, 0, 0.1889], ["Sc", "2g", 0, 0, 0.3764], ["Hf", "1d", 0.5, 0.5, 0.5], ["Pd", "2h", 0.5, 0.5, 0.0949], ["Pd", "2h", 0.5, 0.5, 0.2808]], "relaxed_in": "r²SCAN", "starting_structure": "a calculated one from the Alexandria database"}, "values": {"plasma_frequency_eV": 4.56, "rms_fermi_velocity_1e5_m_per_s": 4.68, "resistivity_times_mean_free_path_1e-16_ohm_m2": 11.9, "lowest_plasma_frequency_eV": 2.6, "highest_plasma_frequency_eV": 5.27, "resistivity_times_mean_free_path_along_best_axis_1e-16_ohm_m2": 9.31, "resistivity_times_mean_free_path_along_worst_axis_1e-16_ohm_m2": 27.3}, "ground_state": {"method": "r²SCAN", "program": "dft", "energy_above_hull_meV_per_atom": 38, "magnetic_order": "none"}, "notes_on_the_results": {"notes": ["The plasma frequency is 5.27 eV in the ab plane and 2.60 along c, with a root mean square of 4.56. On their own k-mesh, these sums have 0.69 states per eV and atom at the Fermi level.", "The resistivity times λ is 9.31 × 10⁻¹⁶ Ω m² in the ab plane and 27.3 along c, with a harmonic mean of 11.9."]}, "run_times": {"this_property": ["r²SCAN single point with band energies (10 atoms, 288 k-points, bands at 56 k-points): 22 s on 4 vCPUs (AMD EPYC).", "r²SCAN single point with band energies, 9 runs (10 atoms, 288 k-points): from 13 s (bands at 128 k-points) to 30 s (bands at 924 k-points) on 16 vCPUs (AMD EPYC), summing to 3.5 min.", "BoltzTraP2, band interpolation and Boltzmann transport, 5 runs (10 atoms, 10 bands): from 5 s (128 irreducible k-points) to 29 s (1,848 irreducible k-points) on 4 vCPUs (AMD EPYC), summing to 53 s.", "Together these used 60 vCPU-minutes."]}}